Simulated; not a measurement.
{"formula": "Hf3Ga4", "space_group": "Cmcm", "property": "relaxed structure and formation energy", "method": {"name": "r²SCAN", "program": "dft", "known_error": "On alloys and other crystals with few anions or none in our tests, it missed measured formation enthalpies by 0.05 eV per atom and volumes by 1.5% on average. Its competing phases and elements may have used any of our builds. Put on one zero, their energies agreed within 0.13 meV per atom in nine of ten, but about one magnetic run in fifty ended in another state."}, "notes": ["A learned potential took the relaxation's first steps, and DFT finished it. No distortion of lower symmetry was looked for, except any that an order of spins or orbitals brings, so the crystal may be unstable against one.", "The values with spin–orbit coupling rest on a further run, with no atom moved. All the others leave it out.", "The hull is built from a list of measured and predicted phases of these elements, in the same method. Most of those were relaxed by a learned potential and then loosely by DFT, which in a few left the potential's cell as it was.", "In our tests the cohesive energies of 22 transition metals missed by 0.4 eV per atom on average, and a compound carries its elements' errors in proportion.", "The states at the Fermi level are averaged over about 0.1 eV.", "A label such as Hf1 counts that element's sites, in the structure's order.", "The formation energy is relative to hcp Hf and α-Ga.", "Our list of phases has no other structure of this formula, so none was compared."], "structure": {"cell": {"a": 3.838, "b": 9.97, "c": 13.064}, "sites": [["Hf", "4c", 0, 0.0148, 0.25], ["Hf", "8f", 0, 0.3027, 0.1], ["Ga", "4a", 0, 0, 0], ["Ga", "4c", 0, 0.7455, 0.25], ["Ga", "8f", 0, 0.4077, 0.6042]], "relaxed_in": "r²SCAN", "before_relaxation": {"source": "a calculated one from the Alexandria database", "space_group": "Cmcm", "cell": {"a": 3.862, "b": 10.04, "c": 13.164}, "sites": [["Hf", "4c", 0, 0.017, 0.25], ["Hf", "8f", 0, 0.3039, 0.0997], ["Ga", "4a", 0, 0, 0], ["Ga", "4c", 0, 0.7484, 0.25], ["Ga", "8f", 0, 0.4065, 0.6046]]}}, "values": {"formation_energy_eV_per_atom": -0.522, "energy_above_hull_meV_per_atom": 51, "cohesive_energy_eV_per_atom": 4.87, "band_gap_eV": 0.0, "states_at_fermi_level_per_eV_per_atom": 0.43, "unenhanced_sommerfeld_coefficient_mJ_per_K2_per_mol_of_atoms": 1.01, "density_g_per_cm3": 10.82, "volume_Å3_per_atom": 17.85, "magnetic_order": "none", "formation_energy_with_spin_orbit_eV_per_atom": -0.522, "band_gap_with_spin_orbit_eV": 0.0, "states_at_fermi_level_with_spin_orbit_per_eV_per_atom": 0.44, "dimensions_of_bonding": 3, "is_polar": false, "nearest_neighbours_Å": {"Ga–Ga": 2.44, "Hf–Ga": 2.68}, "neighbours": {"Hf1": "9 Ga at 2.68 to 3.27 Å and 6 Hf (4 at 3.46 and 2 at 3.48 Å)", "Hf2": "9 Ga at 2.80 to 3.29 Å and 5 Hf (2 at 3.41, 2 at 3.46 and 1 at 3.48 Å)", "Ga1": "4 Ga at 2.53 Å and 8 Hf (4 at 3.04, 2 at 3.27 and 2 at 3.29 Å)", "Ga2": "2 Ga at 2.44 Å and 7 Hf (1 at 2.68, 4 at 2.80 and 2 at 3.00 Å)", "Ga3": "3 Ga (1 at 2.44 and 2 at 2.53 Å) and 6 Hf at 2.81 to 2.89 Å"}, "lowest_mixture_of_other_formulas": [{"formula": "Hf2Ga3", "space_group": "Fdd2", "share_of_atoms": 0.714, "formation_energy_eV_per_atom": -0.561, "structure_is_from": "the Materials Project"}, {"formula": "HfGa", "space_group": "I4_1/amd", "share_of_atoms": 0.286, "formation_energy_eV_per_atom": -0.604, "structure_is_by_analogy": true}], "energy_above_that_mixture_meV_per_atom": 51}, "notes_on_the_results": {"notes": ["The HfGa in the mixture lies 29 meV per atom below a measured form, which is in space group Pbcm (COD 1522450).", "No lower state came from starting with parallel or opposed spins."]}, "run_times": {"relaxation_and_ground_state": ["The learned potential PET-MAD, first guess at the structure, which DFT may not use (14 atoms): 18 s on 4 vCPUs (AMD EPYC).", "r²SCAN single point, 2 runs (14 atoms): 29 s (180 k-points, light settings) and 35 s (40 k-points, spin-polarised) on 4 vCPUs (Intel Xeon).", "r²SCAN single point, 9 runs: from 9 s (14 atoms, 180 k-points, spin-polarised, light settings) to 53 s (28 atoms, 90 k-points, spin-polarised, light settings) on 16 vCPUs, summing to 3.8 min.", "r²SCAN relaxation (14 atoms, 160 k-points, 6 steps): 26 s on 16 vCPUs (Intel Xeon).", "r²SCAN single point with band energies (14 atoms, 160 k-points, bands at 198 k-points): 30 s on 16 vCPUs (Intel Xeon).", "r²SCAN single point with density of states (14 atoms, 96 k-points, 768-point k-mesh for the density of states): 19 s on 16 vCPUs (Intel Xeon).", "r²SCAN+SOC single point with density of states (14 atoms, 96 k-points, 768-point k-mesh for the density of states): 60 s on 16 vCPUs (Intel Xeon).", "Together these used 1.7 vCPU-hours."]}}